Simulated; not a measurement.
{"formula": "Cu2NiF6", "space_group": "C2/c", "property": "effective masses", "method": {"name": "r²SCAN+U without spin–orbit coupling or phonons, as the bare bands' conductivity masses, averaged over each edge's carriers at 300 K", "program": "The DFT code and BoltzTraP2 26.3.1"}, "notes": ["A carrier's mass is the harmonic mean over directions.", "The distance to the next band is the least at one k-point, among the states within 0.1 eV of the edge.", "The moments are held in their order, which a real crystal may have lost at 300 K. Another order, even of nearly the same energy, can halve or double a heavy mass.", "Values are capped at 50 mₑ. A heavier mass is only rough, and the interpolation's noise can make it far too light.", "These masses can depend strongly on the U, and with the same U two codes differed by a quarter in one of our tests. Real carriers in such a crystal may hop as small polarons, which are left out.", "Coordinates of k are in the reciprocal axes of the conventional cell.", "The remaining notes are on the crystal's structure and ground state.", "r²SCAN+U can choose the wrong magnetic order, or give one to a crystal that really has none."], "caution": "Some of these results are doubtful; see the notes after them.", "values": {"electron_mass_mₑ": 4.9, "electron_masses_by_direction_mₑ": {"at 17° from the normal to the bc plane": 3.1, "along b": 4.7, "at 17° from c": 12}, "electron_density_of_states_mass_mₑ": 4.5, "effective_density_of_conduction_states_at_300_K_per_cm3": 2.4e+20, "conduction_bottom_at": "zone-boundary point k = (0, 1, 0)", "distance_to_the_next_conduction_band_of_its_spin_eV": 0.12, "hole_mass_mₑ": 5.0, "hole_masses_by_direction_mₑ": {"along c": 1.7, "along b": "over 50", "normal to the bc plane": "over 50"}, "hole_density_of_states_mass_mₑ": 13, "effective_density_of_valence_states_at_300_K_per_cm3": 1.1e+21, "valence_top_at": "zone-boundary point k = (0, 0, 0.5)", "distance_to_the_next_valence_band_of_its_spin_eV": 0.02}, "structure": {"cell": {"a": 8.73, "b": 10.063, "c": 5.016, "beta": 110.04}, "sites": [["Cu", "8f", 0.1385, 0.0994, 0.1148], ["Ni", "4e", 0, 0.4112, 0.25], ["F", "8f", 0.0978, 0.0886, 0.5715], ["F", "8f", 0.1368, 0.4388, 0.6632], ["F", "8f", 0.1368, 0.2808, 0.1482]], "relaxed_in": "r²SCAN+U (U = 2.4 eV on Ni)", "starting_structure": "a calculated one from the Alexandria database"}, "ground_state": {"method": "r²SCAN+U", "program": "dft", "energy_above_hull_meV_per_atom": 87, "magnetic_order": "antiferromagnetic"}, "notes_on_the_results": {"notes": ["Holes, whose edge lies at the zone-boundary point k = (0, 0, 0.5): 1.71 mₑ along c, 160 along b and 170 normal to the bc plane, with a harmonic mean of 5.04. Their density-of-states mass, with all bands and valleys, is 12.6 mₑ. At the edge's own wavevector, the next band of its spin lies 0.08 eV lower. Among the states within 0.1 eV of the edge, that vertical distance falls to about 0.02 eV.", "HSE06 puts the valence top near k = (0.17, 0, 0.25), so the holes' masses may differ from these.", "The gap of these bands, 1.66 eV, is well under HSE06's, 4.33, but HSE06 can overstate the gaps of such compounds, so either may be the nearer.", "The remaining notes are on the crystal's structure and ground state.", "The crystal has moments on Cu, which has no U, and in our tests on such compounds the gap in r²SCAN+U was typically a third of HSE06's."], "on_the_method": {"known_error": "We have no test on magnets or on bands as narrow as its electrons' and holes', whose masses depend strongly on the functional and the U, and whose real carriers often hop as small polarons."}}, "run_times": {"this_property": ["r²SCAN+U single point with band energies, 6 runs (18 atoms, 200 k-points, spin-polarised): from 38 s (bands at 1 k-point) to 2.1 min (bands at 266 k-points) on 16 vCPUs (AMD EPYC), summing to 8.5 min.", "BoltzTraP2, band interpolation and Boltzmann transport (18 atoms, 10 bands, 595 irreducible k-points): 6 s on 4 vCPUs (AMD EPYC).", "Together these used 2.3 vCPU-hours."]}}